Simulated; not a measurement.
{"formula": "As2O3", "space_group": "P2_1/c", "property": "the gap in a hybrid made for molecules, with unscreened exchange at long range", "method": {"name": "a long-range corrected hybrid, starting from the crystal as relaxed in r²SCAN+rVV10", "program": "dft", "settings": {"hybrid": "LC-wPBE"}, "run_in": "LC-ωPBE", "as_run": ["The DFT code calculated the crystal as relaxed in r²SCAN+rVV10, with no atom moved, in LC-ωPBE, which has no exact exchange at short range and 100% at long range, on PBE."], "in_general": "CAM-B3LYP (Yanai et al., 2004) and LC-ωPBE (Vydrov and Scuseria, 2006) lack a crystal's screening. Spin–orbit coupling and zero-point motion are left out. Allowing for those, in our tests CAM-B3LYP's gaps were 1 to 3 eV too wide in semiconductors and main-group oxides, and LC-ωPBE's 4 to 5, reaching 5 and 7 with partly filled d shells. CAM-B3LYP was within about 1 eV in alkali halides and alkaline-earth fluorides. The DFT code gives the levels and the moments. Our own scripts find the band edges, taking levels between the k-mesh's points from a like hybrid of shorter range."}, "notes": ["The DFT code calculated the crystal as relaxed in r²SCAN+rVV10, with no atom moved, in LC-ωPBE, which has no exact exchange at short range and 100% at long range, on PBE."], "structure": {"cell": {"a": 4.525, "b": 12.846, "c": 6.68, "beta": 127.92}, "sites": [["As", "4e", 0.1551, 0.1481, 0.1493], ["As", "4e", 0.2852, 0.099, 0.7412], ["O", "4e", -0.0005, 0.5998, 0.6564], ["O", "4e", 0.1408, 0.2177, 0.5678], ["O", "4e", 0.313, 0.6399, 0.4491]], "relaxed_in": "r²SCAN+rVV10", "starting_structure": "a measured one from the Crystallography Open Database"}, "values": {"band_gap_by_LC-ωPBE_in_eV": 10.26}, "notes_on_the_results": {"notes": ["Band gap (LC-ωPBE): 10.26 eV, indirect, from a point near k = (0.08, 0, 0.09) to a point near k = (0.37, 0, −0.62). The least direct gap is 10.47 eV, at a point near k = (0.37, 0, −0.62). r²SCAN+rVV10's own gap is 4.20 eV, and its least direct gap is 4.36 eV. Here k is in the reciprocal axes of the conventional cell."]}, "run_times": {"this_calculation": ["LC-ωPBE single point (20 atoms, 16 k-points): 47 s on 16 vCPUs (AMD EPYC).", "The DFT code, double-range-separated hybrid single point with band energies (20 atoms, 16 k-points, bands at 9 k-points): 96 s on 16 vCPUs (AMD EPYC).", "Together these used 38 vCPU-minutes."]}}